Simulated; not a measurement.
{"formula": "U2Co6Al19", "space_group": "C2/m", "property": "relaxed structure and formation energy", "method": {"name": "r²SCAN", "program": "dft", "known_error": "On compounds of Pa to Cm in our tests, with or without rVV10, it missed over 50 measured formation enthalpies by 0.07 to 0.08 eV per atom and 147 volumes by 2.2% on average. Its competing phases and elements may have used any of our builds. Put on one zero, their energies agreed within 0.13 meV per atom in nine of ten, but about one magnetic run in fifty ended in another state."}, "notes": ["A learned potential took the relaxation's first steps, and DFT finished it. No distortion of lower symmetry was looked for, except any that an order of spins or orbitals brings, so the crystal may be unstable against one.", "The values with spin–orbit coupling rest on a further run, with no atom moved and the spins started along c. All the others leave it out. With Pa to Cm we haven't tested the coupling's effect on the formation energy against measurement, and it can differ much between functionals and between programs.", "The hull is built from a list of measured and predicted phases of these elements, in the same method. Most of those were relaxed by a learned potential and then loosely by DFT, which in a few left the potential's cell as it was.", "In our tests the cohesive energies of 22 transition metals missed by 0.4 eV per atom on average, and a compound carries its elements' errors in proportion.", "In our tests the cohesive energies of Th to Cm missed by up to 1 eV per atom.", "The states at the Fermi level are averaged over about 0.1 eV.", "A label such as U1 counts that element's sites, in the structure's order.", "Our list of phases has no other structure of this formula, so none was compared.", "r²SCAN puts the magnetic metals Cr, Fe and Co too low in energy beside many of their compounds, so one that has been made can seem unstable, most of all where that element is among its competing phases. In our tests, the formation energies of CoSb, Co₂P, Zr₂Co, HfCo₂, FeGe, FeSi and Cr₃Si lay about 0.1 to 0.2 eV per atom above measured ones, but those of Pt's alloys with Cr or Fe (CrPt₃, FePt, FePt₃ and Fe₃Pt) lay about as far below.", "A partly filled 5f shell has several states in r²SCAN, and a calculation can end in one that is up to 0.1 eV per atom above the lowest, with another gap and another ranking of the magnetic orders. In our tests, r²SCAN's volumes for metals with moments on uranium ran from 4% too small to 7% too large.", "The moments on uranium are the spins alone, without the orbital moment, which opposes the spin and is usually as large or larger. The real moments on uranium, and their order, may be quite different, and in many such metals they vanish.", "Uranium has no stable isotope, so this crystal is radioactive.", "DFT can miss strong correlation in the 5f bands of uranium, so the real states at the Fermi level may be quite different.", "r²SCAN can give a metal moments that are too large, or that the real one lacks, and can choose the wrong order."], "structure": {"cell": {"a": 17.451, "b": 11.938, "c": 8.115, "beta": 103.97}, "sites": [["U", "4i", 0.2203, 0, 0.2258], ["U", "4i", 0.2207, 0, 0.7461], ["Co", "4i", 0.0603, 0, 0.4051], ["Co", "4i", 0.0617, 0, 0.9059], ["Co", "8j", 0.1157, 0.3016, 0.6704], ["Co", "8j", 0.1206, 0.3002, 0.1883], ["Al", "4g", 0, 0.331, 0], ["Al", "4i", 0.4119, 0, 0.814], ["Al", "4i", 0.4191, 0, 0.3617], ["Al", "8j", 0.027, 0.3256, 0.3633], ["Al", "8j", 0.0522, 0.1175, 0.155], ["Al", "8j", 0.0543, 0.1168, 0.6479], ["Al", "8j", 0.1378, 0.1744, 0.9445], ["Al", "8j", 0.1482, 0.1659, 0.4483], ["Al", "8j", 0.1641, 0.3871, 0.9521], ["Al", "8j", 0.1825, 0.3835, 0.4657], ["Al", "8j", 0.2478, 0.2506, 0.7626]], "relaxed_in": "r²SCAN", "before_relaxation": {"source": "a measured one from the Crystallography Open Database", "space_group": "C2/m", "cell": {"a": 17.462, "b": 12.047, "c": 8.2, "beta": 103.92}, "sites": [["U", "4i", 0.2182, 0, 0.2273], ["U", "4i", 0.2189, 0, 0.7423], ["Co", "4i", 0.0631, 0, 0.4063], ["Co", "4i", 0.065, 0, 0.9077], ["Co", "8j", 0.1163, 0.3032, 0.6729], ["Co", "8j", 0.1209, 0.3017, 0.189], ["Al", "4g", 0, 0.3315, 0], ["Al", "4i", 0.4114, 0, 0.8176], ["Al", "4i", 0.4173, 0, 0.3506], ["Al", "8j", 0.0263, 0.3281, 0.3623], ["Al", "8j", 0.0522, 0.1188, 0.1542], ["Al", "8j", 0.0541, 0.1179, 0.649], ["Al", "8j", 0.1409, 0.1742, 0.9457], ["Al", "8j", 0.1487, 0.1674, 0.4483], ["Al", "8j", 0.1674, 0.3875, 0.955], ["Al", "8j", 0.1827, 0.385, 0.4664], ["Al", "8j", 0.2478, 0.2506, 0.7584]]}}, "values": {"formation_energy_eV_per_atom": -0.395, "energy_above_hull_meV_per_atom": 0, "cohesive_energy_eV_per_atom": 4.38, "band_gap_eV": 0.0, "states_at_fermi_level_per_eV_per_atom": 0.31, "unenhanced_sommerfeld_coefficient_mJ_per_K2_per_mol_of_atoms": 0.72, "density_g_per_cm3": 5.43, "volume_Å3_per_atom": 15.19, "magnetic_order": "antiferromagnetic", "kind_of_order_is_decided_in_this_method": true, "net_moment_μB_per_formula_unit": 0.0, "formation_energy_with_spin_orbit_eV_per_atom": -0.395, "band_gap_with_spin_orbit_eV": 0.0, "states_at_fermi_level_with_spin_orbit_per_eV_per_atom": 0.33, "dimensions_of_bonding": 3, "is_polar": false, "nearest_neighbours_Å": {"Co–Al": 2.31, "U–Al": 3.0}, "neighbours": {"U1": "13 Al at 3.00 to 3.38 Å and 1 Co at 3.31 Å", "U2": "13 Al at 3.02 to 3.25 Å and 2 Co at 3.33 and 3.43 Å", "Co1 and Co2": "8 Al at 2.39 to 2.50 Å, 2 Co at 2.88 to 2.93 Å and 2 U at 3.31 to 3.45 Å", "Co3": "9 Al at 2.33 to 2.64 Å", "Co4": "9 Al at 2.31 to 2.60 Å", "Al1": "2 Co at 2.31 Å (162° apart) and 10 Al at 2.76 to 3.16 Å", "Al2": "2 Co at 2.45 Å (153° apart), 8 Al at 2.76 to 2.90 Å and 1 U at 3.25 Å", "Al3": "2 Co at 2.44 Å (152° apart), 9 Al at 2.80 to 3.15 Å and 1 U at 3.38 Å", "Al4": "3 Co (1 at 2.43, 1 at 2.45 and 1 at 2.61 Å) and 9 Al at 2.61 to 3.10 Å", "Al5": "4 Co at 2.39 to 2.50 Å, 7 Al at 2.61 to 3.10 Å and 1 U at 3.18 Å", "Al6": "4 Co (1 at 2.39, 2 at 2.44 and 1 at 2.49 Å), 6 Al at 2.59 to 2.86 Å and 1 U at 3.15 Å", "Al7": "3 Co (1 at 2.45, 1 at 2.56 and 1 at 2.64 Å), 6 Al at 2.58 to 3.16 Å and 2 U at 3.17 and 3.18 Å", "Al8": "3 Co (1 at 2.48, 1 at 2.59 and 1 at 2.60 Å), 7 Al at 2.62 to 2.95 Å and 2 U at 3.14 Å", "Al9": "2 Co at 2.46 Å, 7 Al at 2.58 to 3.06 Å and 2 U at 3.06 and 3.08 Å", "Al10": "2 Co at 2.45 and 2.46 Å, 8 Al at 2.66 to 2.93 Å and 2 U at 3.00 and 3.02 Å", "Al11": "2 Co at 2.31 and 2.33 Å (171° apart), 8 Al at 2.84 to 2.95 Å and 2 U at 3.03 Å [distorted cuboctahedron]"}, "shortest_distances_of_other_pairs_Å": {"U–U": 3.89}, "lowest_mixture_of_other_formulas": [{"formula": "Co2Al5", "space_group": "P6_3/mmc", "share_of_atoms": 0.648, "formation_energy_eV_per_atom": -0.408, "structure_is_from": "the Materials Project"}, {"formula": "U4CoAl12", "space_group": "Im-3m", "share_of_atoms": 0.315, "formation_energy_eV_per_atom": -0.324, "structure_is_by_analogy": true}, {"formula": "CoAl", "space_group": "Pm-3m", "share_of_atoms": 0.037, "formation_energy_eV_per_atom": -0.537, "structure_is_from": "the Materials Project"}], "energy_above_that_mixture_meV_per_atom": -8}, "measured": ["Measured at an unlisted temperature: a = 17.462 Å, b = 12.047 Å, c = 8.200 Å and β = 103.92° (Tougait et al., Journal of Solid State Chemistry 174, 152, 2003; COD 1535530). The relaxed volume is 2.0% smaller. In the measured cell, the relaxed fractional coordinates put every atom within 0.09 Å of its measured place.", "Measured: volume 15.50 Å³/atom (diffraction)."], "notes_on_the_results": {"notes": ["The formation energy is relative to α-U, ferromagnetic fcc Co (lower in r²SCAN than its usual form) and fcc Al.", "The relaxed crystal is itself among the listed phases, one from the Materials Project, and the Materials Project or the COD lists a sample in its space group."]}, "run_times": {"relaxation_and_ground_state": ["The learned potential PET-OMat, first guess at the structure, which DFT may not use (54 atoms): 13 s on 4 vCPUs (Intel Xeon).", "r²SCAN single point, 25 runs (spin-polarised): from 1.8 min to 21 min (both of those: 54 atoms, 45 k-points, light settings) on 16 vCPUs (AMD EPYC), summing to 2.8 h.", "r²SCAN single point, 2 runs (108 atoms, spin-polarised): 6.9 min (72 k-points) and 12 min (25 k-points, light settings) on 32 vCPUs.", "r²SCAN relaxation (54 atoms, 60 k-points, spin-polarised, 6 steps): 18 min on 16 vCPUs (AMD EPYC).", "r²SCAN relaxation, 3 runs (108 atoms, spin-polarised): from 3.8 h (36 k-points, 5 steps) to 4.9 h (30 k-points, 6 steps) on 32 vCPUs (Intel Xeon), summing to 13 h.", "r²SCAN single point, 13 runs: from 20 s (54 atoms, 45 k-points, light settings) to 9.0 min (108 atoms, 72 k-points, spin-polarised) on 16 vCPUs (AMD EPYC), summing to 54 min.", "r²SCAN relaxation, with its SCF unconverged, 3 runs (108 atoms, spin-polarised): from 27 min (30 k-points) to 42 min (36 k-points) on 16 vCPUs (AMD EPYC), summing to 1.7 h.", "r²SCAN single point with band energies (108 atoms, 72 k-points, bands at 106 k-points, spin-polarised): 13 min on 16 vCPUs (AMD EPYC).", "r²SCAN single point with density of states (108 atoms, 18 k-points, 144-point k-mesh for the density of states, spin-polarised): 7.0 min on 16 vCPUs (AMD EPYC).", "r²SCAN+SOC single point with density of states (108 atoms, 18 k-points, 144-point k-mesh for the density of states): 35 min on 16 vCPUs (AMD EPYC).", "Together these used 540 vCPU-hours."]}}